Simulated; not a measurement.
{"formula": "Bi4(P2S6)3", "space_group": "P2_1/c", "property": "spin–orbit splittings at the band edges", "method": {"name": "r²SCAN with spin–orbit coupling", "program": "dft", "known_error": "In our tests on 11 semiconductors with no atom heavier than tellurium, r²SCAN's split-off energies were typically 5% under the measured ones (in Carrier and Wei, arXiv:cond-mat/0403409), while its gaps are usually too narrow, and its spin splittings have had only one test against measurement (Sakano et al., arXiv:1205.3005)."}, "notes": ["The bands, and so the gap, were made self-consistent with spin–orbit coupling, with no atom moved.", "The crystal has an inversion, which with time reversal keeps every level twofold, so no band's spins are split.", "The remaining notes are on the crystal's structure and ground state.", "Without spin–orbit coupling, the gap in r²SCAN+rVV10 of a compound of Pb, Bi or Po can be far wider than the real one, as it is in PbTe and Bi₂Te₃.", "With spin–orbit coupling a gap in r²SCAN+rVV10 is usually too narrow, so it needn't be nearer the real one than the gap without."], "caution": "The crystal's structure or ground state is in some doubt; see the notes after the results.", "values": {"r²SCAN_gap_without_the_coupling_eV": 1.99, "r²SCAN_gap_with_the_coupling_eV": 1.57, "valence_top_at": "Γ", "conduction_bottom_at": "Γ", "valence_spin_splitting_meV": 0, "valence_spin_splitting_coefficient_α_eV_Å": 0, "conduction_spin_splitting_meV": 0, "conduction_spin_splitting_coefficient_α_eV_Å": 0}, "structure": {"cell": {"a": 9.164, "b": 7.197, "c": 21.93, "beta": 112.74}, "sites": [["Bi", "4e", 0.0757, 0.0786, 0.3349], ["Bi", "4e", 0.3899, 0.1952, 0.6488], ["P", "4e", 0.0735, 0.0554, 0.1436], ["P", "4e", 0.2496, 0.671, 0.6866], ["P", "4e", 0.4229, 0.5639, 0.9521], ["S", "4e", 0.1205, 0.1465, 0.0655], ["S", "4e", 0.1422, 0.0585, 0.8792], ["S", "4e", 0.1456, 0.2506, 0.7172], ["S", "4e", 0.1667, 0.6331, 0.1136], ["S", "4e", 0.2055, 0.5869, 0.9554], ["S", "4e", 0.225, 0.7388, 0.2694], ["S", "4e", 0.424, 0.1171, 0.3813], ["S", "4e", 0.4644, 0.5605, 0.7017], ["S", "4e", 0.4739, 0.1889, 0.0514]], "relaxed_in": "r²SCAN+rVV10", "starting_structure": "a guess, made by putting other elements into another crystal's structure, and relaxing or resizing it with learned potentials"}, "ground_state": {"method": "r²SCAN+rVV10", "program": "dft", "energy_above_hull_meV_per_atom": 0, "magnetic_order": "none"}, "notes_on_the_results": {"notes": ["Without the coupling, neither edge is a threefold level that lies clear of the other bands, so no split-off energy is given.", "The remaining notes are on the crystal's structure and ground state.", "The ground state's band edges weren't searched for again with spin–orbit coupling, so its gap with that may be too wide."]}, "run_times": {"this_property": ["r²SCAN single point, 2 runs (56 atoms): 10 s (8 k-points) and 24 s (32 k-points) on 16 vCPUs (AMD EPYC).", "r²SCAN single point with band energies, 3 runs (56 atoms, 8 k-points): from 20 s (bands at 10 k-points) to 36 s (bands at 39 k-points) on 16 vCPUs, summing to 82 s.", "r²SCAN+SOC single point with band energies (56 atoms, 8 k-points, with a search for the band edges over many further k-points): 50 s on 16 vCPUs (AMD EPYC).", "Together these used 44 vCPU-minutes."]}}